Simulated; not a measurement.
{"formula": "BaAcTcN4", "space_group": "P2_1/m", "property": "effective masses", "method": {"name": "r²SCAN without spin–orbit coupling or phonons, as the bare bands' conductivity masses, averaged over each edge's carriers at 300 K", "program": "The DFT code and BoltzTraP2 26.3.1"}, "notes": ["A carrier's mass is the harmonic mean over directions.", "The distance to the next band is the least at one k-point, among the states within 0.1 eV of the edge.", "Coordinates of k are in the reciprocal axes of the conventional cell.", "The remaining notes are on the crystal's structure and ground state.", "The gap in r²SCAN is typically 20 to 30% too narrow, by our tests."], "caution": "Some of these results are doubtful; see the notes after them.", "values": {"electron_mass_mₑ": 1.1, "electron_masses_by_direction_mₑ": {"at 3° from c": 0.82, "along b": 0.85, "at 3° from the normal to the bc plane": 4.5}, "electron_density_of_states_mass_mₑ": 1.6, "effective_density_of_conduction_states_at_300_K_per_cm3": 4.9e+19, "conduction_bottom_at": "Γ", "distance_to_the_next_conduction_band_eV": 0.62, "hole_mass_mₑ": 4.2, "hole_masses_by_direction_mₑ": {"along b": 2.5, "at 3° from [101]": 4.1, "at 14° from [10−1]": 18}, "hole_density_of_states_mass_mₑ": 12, "effective_density_of_valence_states_at_300_K_per_cm3": 1e+21, "valence_top_at": "near k = (0.23, 0.35, −0.21)", "distance_to_the_next_valence_band_eV": 0.0}, "structure": {"cell": {"a": 6.296, "b": 5.904, "c": 7.58, "beta": 106.76}, "sites": [["Ba", "2e", 0.218, 0.25, 0.4307], ["Ac", "2e", 0.2753, 0.25, 0.9476], ["Tc", "2e", 0.7337, 0.25, 0.8099], ["N", "2e", 0.9027, 0.25, 0.0451], ["N", "2e", 0.919, 0.25, 0.667], ["N", "4f", 0.4474, 0.5072, 0.2281]], "relaxed_in": "r²SCAN", "starting_structure": "a calculated one from the Alexandria database"}, "ground_state": {"method": "r²SCAN", "program": "dft", "energy_above_hull_meV_per_atom": 0, "magnetic_order": "none"}, "notes_on_the_results": {"on_the_method": {"known_error": "We have no test on bands as narrow as its holes', whose masses depend strongly on the functional, and whose real carriers often hop as small polarons, while in our tests the electrons' masses of 12 semiconductors were 8% off HSE06's."}}, "run_times": {"this_property": ["r²SCAN single point with band energies, 6 runs (14 atoms, 36 k-points): from 14 s (bands at 63 k-points) to 47 s (bands at 320 k-points) on 16 vCPUs (Intel Xeon), summing to 3.1 min.", "r²SCAN single point with band energies (14 atoms, 36 k-points, bands at 1 k-point): 17 s on 4 vCPUs (Intel Xeon).", "BoltzTraP2, band interpolation and Boltzmann transport (14 atoms, 7 bands, 704 irreducible k-points): 38 s on 4 vCPUs (AMD EPYC).", "Together these used 53 vCPU-minutes."]}}